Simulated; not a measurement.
{"formula": "C14H12BClN2O2", "space_group": "C2/m", "property": "relaxed structure and formation energy", "method": {"name": "r²SCAN+rVV10", "program": "dft", "known_error": "On molecular and organic crystals with hydrogen in our tests, none with a Hubbard U, it put 14 formation energies 0.1 eV per atom below their measured enthalpies, and made volumes 5% too small, on average. Its competing phases and elements may have used any of our builds. Put on one zero, their energies agreed within 0.13 meV per atom in nine of ten, but about one magnetic run in fifty ended in another state."}, "notes": ["The hull is built from a list of measured and predicted phases of these elements, in the same method. Most of those were relaxed by a learned potential and then loosely by DFT, which in a few left the potential's cell as it was.", "The formation energy leaves out zero-point energy, which matters with so much hydrogen.", "The cohesive energy is relative to free atoms, and not to free molecules.", "An organic compound can lie far above the hull and still keep, since its bonds change only over high barriers.", "The groups are judged by their atoms' distances, and leave out bonds to metals.", "A label such as C1 counts that element's sites, in the structure's order.", "The formation energy is relative to graphite, H₂ molecules, α-rhombohedral B, O₂ molecules, N₂ molecules and Cl₂ molecules.", "Our list of phases has no other structure of this formula, so none was compared.", "In a crystal of molecules, the gap in r²SCAN+rVV10 was typically 35 to 45% narrower than by G₀W₀ in our tests."], "caution": "Some of these results are doubtful; see the notes after them.", "values": {"formation_energy_eV_per_atom": -0.233, "energy_above_hull_meV_per_atom": 247, "cohesive_energy_eV_per_atom": 5.2, "band_gap_eV": 2.94, "gap_is_direct": true, "least_direct_gap_eV": 2.94, "density_g_per_cm3": 1.48, "volume_Å3_per_atom": 10.02, "magnetic_order": "none", "covalent_groups_of_non_metals_per_formula_unit": {"C8H6N2": 1, "C6H6BClO2": 1}, "dimensions_of_bonding": 0, "is_polar": false, "nearest_neighbours_Å": {"H–O": 0.99, "C–H": 1.08, "C–N": 1.32, "B–O": 1.36, "C–C": 1.37, "C–Cl": 1.74}, "neighbours": {"C1": "3 C (2 at 1.41 and 1 at 1.42 Å)", "C2": "2 N at 1.36 Å and 1 C at 1.42 Å", "C3": "2 C at 1.40 Å (117° apart) and 1 B at 1.57 Å", "C4": "2 C at 1.39 Å (122° apart) and 1 Cl at 1.74 Å", "C5, C6, C8 and C9": "1 H at 1.08 Å and 2 C at 1.37 to 1.41 Å (C–C–C 118 to 122°)", "C7": "1 H at 1.09 Å, 1 N at 1.32 Å and 1 C at 1.41 Å (N–C–C 124°)", "H1, H2, H3, H4 and H5": "1 C at 1.08 to 1.09 Å", "H6": "1 O at 0.99 Å, facing 1 N at 1.77 Å (O–H···N 176°)", "B": "2 O at 1.36 Å (124° apart) and 1 C at 1.57 Å", "O": "1 H at 0.99 Å and 1 B at 1.36 Å", "N": "2 C at 1.32 and 1.36 Å (118° apart)", "Cl": "1 C at 1.74 Å"}, "lowest_mixture_of_other_formulas": [{"formula": "C", "share_of_atoms": 0.406}, {"formula": "NH4Cl", "space_group": "P-43m", "share_of_atoms": 0.188, "formation_energy_eV_per_atom": -0.706, "structure_is_from": "the Materials Project"}, {"formula": "CH4", "space_group": "I-43m", "share_of_atoms": 0.156, "formation_energy_eV_per_atom": -0.258, "structure_is_from": "the Materials Project"}, {"formula": "NH4B3O5", "space_group": "C2/c", "share_of_atoms": 0.135, "formation_energy_eV_per_atom": -1.793, "structure_is_from": "the Materials Project"}, {"formula": "NH3·H2O", "space_group": "Pbca", "share_of_atoms": 0.073, "formation_energy_eV_per_atom": -0.675}, {"formula": "NH3", "space_group": "P2_13", "share_of_atoms": 0.042, "formation_energy_eV_per_atom": -0.365, "structure_is_from": "the Materials Project"}], "energy_above_that_mixture_meV_per_atom": 247}, "structure": {"cell": {"a": 11.872, "b": 11.516, "c": 9.467, "beta": 97.77}, "sites": [["C", "4i", 0.0767, 0, 0.2232], ["C", "4i", 0.1254, 0, 0.0941], ["C", "4i", 0.2948, 0, 0.5604], ["C", "4i", 0.3789, 0, 0.2989], ["C", "8j", 0.0534, 0.1082, 0.2826], ["C", "8j", 0.0787, 0.2081, 0.2149], ["C", "8j", 0.1265, 0.1991, 0.0873], ["C", "8j", 0.1418, 0.3946, 0.638], ["C", "8j", 0.1833, 0.3962, 0.5077], ["H", "8j", 0.0151, 0.1108, 0.3803], ["H", "8j", 0.0634, 0.2933, 0.2562], ["H", "8j", 0.1287, 0.3131, 0.6909], ["H", "8j", 0.1458, 0.2775, 0.0315], ["H", "8j", 0.1999, 0.3147, 0.4572], ["H", "8j", 0.196, 0.099, 0.8588], ["B", "4i", 0.2453, 0, 0.7061], ["O", "8j", 0.224, 0.1046, 0.7646], ["N", "8j", 0.1491, 0.0997, 0.0281], ["Cl", "4i", 0.4314, 0, 0.1357]], "relaxed_in": "r²SCAN+rVV10", "before_relaxation": {"source": "a measured one from the Crystallography Open Database", "space_group": "C2/m", "cell": {"a": 12.676, "b": 11.761, "c": 9.457, "beta": 97.26}, "sites": [["C", "4i", 0.0786, 0, 0.2208], ["C", "4i", 0.1243, 0, 0.0929], ["C", "4i", 0.2937, 0, 0.5555], ["C", "4i", 0.3766, 0, 0.2972], ["C", "8j", 0.057, 0.1073, 0.279], ["C", "8j", 0.081, 0.2031, 0.2123], ["C", "8j", 0.1264, 0.1943, 0.0861], ["C", "8j", 0.1435, 0.3985, 0.6409], ["C", "8j", 0.1847, 0.3996, 0.5124], ["H", "8j", 0.0264, 0.1115, 0.3631], ["H", "8j", 0.0674, 0.2739, 0.2498], ["H", "8j", 0.1298, 0.3301, 0.6845], ["H", "8j", 0.1425, 0.2614, 0.0413], ["H", "8j", 0.1983, 0.3308, 0.4699], ["H", "8j", 0.201, 0.097, 0.835], ["B", "4i", 0.2454, 0, 0.7009], ["O", "8j", 0.2245, 0.1007, 0.7584], ["N", "8j", 0.1481, 0.0981, 0.0264], ["Cl", "4i", 0.428, 0, 0.1341]]}}, "measured": ["Measured at an unlisted temperature: a = 12.676 Å, b = 11.761 Å, c = 9.457 Å and β = 97.26° (Georgiou et al., Journal of the American Chemical Society, 2017; COD 4125820). The relaxed volume is 8.3% smaller. In the measured cell, the relaxed fractional coordinates put every atom but H within 0.08 Å of its measured place, and every H within 0.25 Å. A measured place of H is often rough, above all where it was found with X-rays, which hardly see H and put it too near the atom that it is bonded to."], "notes_on_the_results": {"notes": ["DFT reaches this structure both by itself and after a learned potential has taken the relaxation's first steps. No distortion of lower symmetry was looked for, except any that an order of spins or orbitals brings, so the crystal may be unstable against one.", "Its volume ends 8% smaller and its cell's a ends 6% shorter than in the measured structure from which it began. The calculation leaves out thermal and zero-point expansion.", "The strongest bonds, judged by their lengths, form separate C₈H₆N₂ and C₆H₆BO₂Cl groups, and the shortest contact between those is H–N at 1.77 Å. Between atoms other than H it is O–N at 2.76 Å.", "No moments survive from a start with parallel spins.", "The band gap is direct, at a point near k = (0.33, 0.6, −0.25). The valence bands are as high at a point near k = (0.6, 0.2, 0.23), to within 0.01 eV. The conduction bands are as low at the zone-boundary point k = (0.5, 0.5, −0.5), to within 0.01 eV. Here k is in the reciprocal axes of the conventional cell."]}, "run_times": {"relaxation_and_ground_state": ["The learned potential PET-MAD, first guess at the structure, which DFT may not use (64 atoms): 43 s on 4 vCPUs (AMD EPYC).", "r²SCAN+rVV10 single point, 2 runs (64 atoms, 18 k-points, spin-polarised): 11 to 27 s each on 16 vCPUs.", "r²SCAN+rVV10 relaxation, 5 runs (64 atoms): from 7 s (18 k-points, 2 steps) to 64 s (18 k-points, 12 steps) on 16 vCPUs, summing to 2.2 min.", "r²SCAN+rVV10 single point with band energies, 2 runs (64 atoms, 18 k-points, bands at 60 k-points): 13 to 15 s each on 16 vCPUs (AMD EPYC).", "Together these used 56 vCPU-minutes."]}}